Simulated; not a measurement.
{"formula": "C6H10Cl6N4Sn", "space_group": "P2_1/c", "property": "band gap", "method": {"name": "HSE06, without phonons or spin–orbit coupling, but for the values that name the coupling", "program": "dft", "known_error": ""}, "notes": ["The change that spin–orbit coupling makes to the gap is from HSE06 made self-consistent with it."], "structure": {"cell": {"a": 7.445, "b": 8.025, "c": 12.134, "beta": 98}, "sites": [["Sn", "2a", 0, 0, 0], ["C", "4e", 0.3768, 0.1611, 0.352], ["C", "4e", 0.4152, 0.6119, 0.8645], ["C", "4e", 0.4178, 0.04, 0.6258], ["N", "4e", 0.2914, 0.0158, 0.3514], ["N", "4e", 0.4463, 0.6291, 0.1342], ["H", "4e", 0.1544, 0.0034, 0.3362], ["H", "4e", 0.2838, 0.0933, 0.6118], ["H", "4e", 0.3137, 0.2175, 0.844], ["H", "4e", 0.3479, 0.718, 0.1238], ["H", "4e", 0.3739, 0.7404, 0.867], ["Cl", "4e", 0.0262, 0.699, 0.0213], ["Cl", "4e", 0.0973, 0.526, 0.3137], ["Cl", "4e", 0.3181, 0.0268, 0.0807]], "relaxed_in": "r²SCAN+rVV10", "starting_structure": "a measured one from the Crystallography Open Database"}, "values": {"band_gap_eV": 3.89, "gap_type": "direct", "valence_top_at": "Γ", "conduction_bottom_at": "Γ", "least_direct_gap_eV": 3.89, "band_gap_with_spin_orbit_eV": 3.89, "least_direct_gap_with_spin_orbit_eV": 3.89}, "ground_state": {"method": "r²SCAN+rVV10", "program": "dft", "energy_above_hull_meV_per_atom": 141, "band_gap_eV": 3.13, "band_gap_with_spin_orbit_eV": 3.13, "magnetic_order": "none"}, "run_times": {"this_property": ["HSE06 single point with band energies (54 atoms, 12 k-points, bands at 6 k-points): 18 s on 32 vCPUs (AMD EPYC).", "HSE06 single point (54 atoms, 6 k-points): 11 s on 16 vCPUs (AMD EPYC).", "HSE06+SOC single point (54 atoms, 6 k-points): 1.7 min on 32 vCPUs (Intel Xeon).", "Together these used 66 vCPU-minutes."]}}